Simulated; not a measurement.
{"formula": "Zn2Sn2SbP3", "space_group": "C2", "property": "Raman spectrum", "method": {"name": "harmonic modes at Γ, from force constants by displacements in r²SCAN+rVV10, and Born charges and Raman tensors by perturbation theory in r²SCAN, with Placzek's formula for a powder's areas at 532 nm and 300 K, off resonance", "program": "The DFT code, with our own scripts for the modes, their symmetries and their areas", "known_error": "In our tests on 40 insulators, half of 110 measured Raman lines were met within 1.4%, and nine in ten within 7%."}, "notes": ["Strongest means of largest area. Widths aren't calculated, and a narrow line may stand taller.", "Only a few kinds of bond are examined in naming a mode's motion, so it may also stretch others.", "Stability away from Γ wasn't calculated.", "The values leave out spin–orbit coupling.", "The remaining notes are on the crystal's structure and ground state.", "Without spin–orbit coupling, a narrow gap in r²SCAN+rVV10 of a compound of Sb, Te, Hg or Tl can be too wide as well as too narrow."], "caution": "Some of these results are doubtful; see the notes after them.", "values": {"lines_allowed_by_symmetry": 21, "strongest_line_cm-1": null, "strongest_line_percent_of_area": null, "strongest_line_efficiency_1e-9_per_cm_per_sr": null, "total_efficiency_1e-9_per_cm_per_sr": null, "lines": [{"frequency_cm-1": 69, "symmetry": "B", "area_percent_of_strongest": null, "kinetic_energy_and_motion": "Sn 40%, Zn 29%, Sb 22%"}, {"frequency_cm-1": 71, "symmetry": "A", "area_percent_of_strongest": null, "kinetic_energy_and_motion": "Sn 39%, Zn 30%, Sb 20%"}, {"frequency_cm-1": 92, "symmetry": "B", "area_percent_of_strongest": null, "kinetic_energy_and_motion": "Sn 51%, Zn 25%"}, {"frequency_cm-1": 96, "symmetry": "A", "area_percent_of_strongest": null, "kinetic_energy_and_motion": "Sn 46%, Zn 38%"}, {"frequency_cm-1": 97, "symmetry": "B", "area_percent_of_strongest": null, "kinetic_energy_and_motion": "Zn 53%, Sb 21%"}, {"frequency_cm-1": 107, "symmetry": "A", "area_percent_of_strongest": null, "kinetic_energy_and_motion": "Zn 43%, Sn 42%"}, {"frequency_cm-1": 165, "symmetry": "B", "area_percent_of_strongest": null, "kinetic_energy_and_motion": "Zn 65%, Sn 34%"}, {"frequency_cm-1": 170, "symmetry": "A", "area_percent_of_strongest": null, "kinetic_energy_and_motion": "Zn 74%, Sn 25%"}, {"frequency_cm-1": 194, "symmetry": "A", "area_percent_of_strongest": null, "kinetic_energy_and_motion": "Sn 51%, Sb 27%, Zn 19%"}, {"frequency_cm-1": 194, "symmetry": "B", "area_percent_of_strongest": null, "kinetic_energy_and_motion": "Sb 53%, Sn 30%"}, {"frequency_cm-1": 196, "symmetry": "A", "area_percent_of_strongest": null, "kinetic_energy_and_motion": "Zn 45%, Sb 26%, Sn 26%"}, {"frequency_cm-1": 197, "symmetry": "B", "area_percent_of_strongest": null, "kinetic_energy_and_motion": "Sb 47%, Zn 38%"}, {"frequency_cm-1": 298, "symmetry": "B", "area_percent_of_strongest": null, "kinetic_energy_and_motion": "P 93%; stretches Zn–P"}, {"frequency_cm-1": 301, "symmetry": "A", "area_percent_of_strongest": null, "kinetic_energy_and_motion": "P 92%; stretches Sn–P and Zn–P"}, {"frequency_cm-1": 305, "symmetry": "A", "area_percent_of_strongest": null, "kinetic_energy_and_motion": "P 79%, Zn 20%; stretches Zn–P"}, {"frequency_cm-1": 311, "symmetry": "B", "area_percent_of_strongest": null, "kinetic_energy_and_motion": "P 80%; stretches Sn–P and Zn–P"}, {"frequency_cm-1": 314, "symmetry": "B", "area_percent_of_strongest": null, "kinetic_energy_and_motion": "P 81%; stretches Zn–P and Sn–P"}, {"frequency_cm-1": 315, "symmetry": "A", "area_percent_of_strongest": null, "kinetic_energy_and_motion": "P 86%; stretches Sn–P"}, {"frequency_cm-1": 332, "symmetry": "B", "area_percent_of_strongest": null, "kinetic_energy_and_motion": "P 90%; stretches Zn–P and Sn–P"}, {"frequency_cm-1": 337, "symmetry": "A", "area_percent_of_strongest": null, "kinetic_energy_and_motion": "P 86%; stretches Sn–P and Zn–P"}, {"frequency_cm-1": 339, "symmetry": "B", "area_percent_of_strongest": null, "kinetic_energy_and_motion": "P 87%; stretches Sn–P"}], "optical_modes_by_where_symmetry_allows_them": {"Raman and infrared": "10A + 11B"}, "mean_electronic_permittivity": 12.33}, "structure": {"cell": {"a": 12.957, "b": 5.784, "c": 5.799, "beta": 116.56}, "sites": [["Zn", "4c", 0.1353, 0, 0.8619], ["Sn", "4c", 0.1284, 0.5349, 0.3912], ["Sb", "2a", 0, 0.2332, 0], ["P", "2b", 0, 0.7947, 0.5], ["P", "4c", 0.25, 0.2703, 0.7678]], "relaxed_in": "r²SCAN+rVV10", "starting_structure": "a calculated one from the Open Quantum Materials Database"}, "ground_state": {"method": "r²SCAN+rVV10", "program": "dft", "energy_above_hull_meV_per_atom": 32, "magnetic_order": "none"}, "notes_on_the_results": {"notes": ["In r²SCAN+rVV10 the least direct gap is only 0.68 eV, under our limit of 0.7 eV, below which a response of third order depends strongly on the gap, and may not be converged. So the lines' areas are unsettled, and nothing that rests on them counts as a value.", "By the unsettled areas, the line of largest area, at 301 cm⁻¹ and of symmetry A, has an efficiency of 13623 × 10⁻⁹ per cm and steradian, and 29% of the area of all the transverse lines. Together, they have 46356 × 10⁻⁹ per cm and steradian.", "In the vibration at 301 cm⁻¹, with the largest move of an atom taken as 0.1 Å, the first-order changes of length include +0.04 to +0.05 Å for Zn–P (2.37 to 2.39 Å long, and changing most at 2.37), −0.07 to −0.04 Å for Sn–P (2.52 to 2.55 Å long, and changing most at 2.52) and +0.02 Å for Sn–Sb (2.75 Å long).", "With a least direct gap of only 0.68 eV in r²SCAN+rVV10, the Raman strengths are rough, and in our test a gap of 1.2 eV gave ZnO the wrong strongest line. They grow fast as a gap narrows, so any error in the gap shows in them, and a laser of 2.33 eV that is near the real gap, or above it, gives other strengths, by resonance.", "Polar modes are given at their transverse frequencies, with only the Raman area that is scattered within about 15 cm⁻¹ of those. Their longitudinal and oblique waves scatter at other frequencies, up to 347 cm⁻¹, and are left out of the lines, the total and the shares."]}, "run_times": {"this_property": ["r²SCAN+rVV10 finite-difference Γ-point phonons with their ground state (8 atoms, 200 k-points): 2.0 min on 16 vCPUs (AMD EPYC).", "r²SCAN DFPT permittivity and Born charges with their ground state (8 atoms, 200 k-points, further k-points of its own for the field's response): 2.5 min on 16 vCPUs (AMD EPYC).", "r²SCAN DFPT Raman tensors and χ⁽²⁾ with their ground state (8 atoms, 4×4×4 k-mesh, 9×9×9 k-mesh for the density and further k-points of its own for the field's response): 44 min on 16 vCPUs (AMD EPYC).", "Together these used 13 vCPU-hours."]}}